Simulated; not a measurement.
{"material": "K(110) on PbWO₄(101) (scheelite structure)", "family": "metal films on ceramics with which they would react", "design": {"metal": "K(110)", "substrate": "PbWO4(101)"}, "interface": "K(110) on PbWO₄(101) (scheelite structure)", "metal_structure": "bcc", "model": "A clean film on a clean face, at 0 K. It is strained to a common cell with at least six of its atoms to a layer, and never to a smaller one or a multiple of that, even where the two lattices match, so it usually meets the face at many different sites. The work of adhesion is the work to part them, or twice the metal's surface energy if that is less. The contact angle follows from it by the Young–Dupré equation.", "method": "r²SCAN+rVV10 with PAW at 450 eV, in the DFT code. The learned potential PET-MAD searched for the face's reconstruction and the film's placing, and DFT relaxed the lowest that it found, with the ceramic's lower half held and the film's outer layers rigid. There is no dipole correction. Each material's crystal and surface energy, and an insulator's band edges, were calculated once beforehand, and aren't among this design's timed runs.", "check_against_measurements": {"summary": "This method failed its check. On 45 pairs that would react, changes in the work of adhesion were 1.3 J/m² from those of liquid drops, mostly read at second hand, where 0.45 was allowed and predicting none gives 0.94. Under half of the large changes had the right sign. The drops' works were divided by 0.78, for temperature. A real drop lies on the products of its reaction, while this film lies on the unreacted crystal. The angle was not scored, and the height and any barrier are unchecked.", "properties": {}}, "warnings": ["A barrier below about 1 eV may be no barrier at all, since r²SCAN's Fermi level stops near its own conduction edge, which lies up to 0.8 eV below HSE06's.", "There is no Hubbard U, and no spin unless the metal is a magnet, so electrons that pass to the oxide's cations are poorly described.", "There is no spin–orbit coupling, which weakens the bonds of metallic bismuth, and lowers the conduction edge of a compound of lead or bismuth."], "caution": "Some of these results are doubtful; see the notes after them.", "work_of_adhesion_J_per_m2": 0.26, "work_to_part_J_per_m2": 0.66, "work_to_part_before_sides_relax_J_per_m2": 0.99, "work_to_part_by_PET_MAD_J_per_m2": 0.72, "given_back_as_sides_relax_J_per_m2": {"film": 0.13, "ceramic": 0.2}, "contact_angle_degrees": 0, "metal_surface_energy_J_per_m2": 0.13, "ceramic_surface_energy_mean_of_both_faces_J_per_m2": 0.5, "first_layer_above_highest_ceramic_atom_angstrom": 1.65, "first_layer_to_nearest_ceramic_atom": {"K–Pb": {"least_angstrom": 3.7, "mean_angstrom": 3.85, "film_atoms": 7, "film_atoms_near_the_least": 7, "near_means_within_angstrom": 0.35}, "K–O": {"least_angstrom": 2.56, "mean_angstrom": 2.62, "film_atoms": 7, "film_atoms_near_the_least": 7, "near_means_within_angstrom": 0.35}, "K–W": {"least_angstrom": 3.71, "mean_angstrom": 3.84, "film_atoms": 7, "film_atoms_near_the_least": 7, "near_means_within_angstrom": 0.35}}, "in_the_top_angstrom_of_a_cell_of_the_bare_face": "3 O and 1 Pb", "area_angstrom2": 143.1, "film_principal_strains": [0.0694, -0.0384], "angle_as_laid_between_film_shortest_in_plane_bond_and_face_shortest_repeat_degrees": 50.3, "k_mesh": [5, 1, 1], "electron_barrier_with_HSE06_edges_eV": 0.8, "ceramic_HSE06_gap_on_its_mesh_eV": 4.36, "barrier_range_over_the_middle_atoms_eV": 0.32, "barrier_definition": "The bulk's HSE06 conduction edge, lined up on the electrostatic potential at the slab's middle atoms, less the slab's r²SCAN+rVV10 Fermi level. The range is the span of those atoms' line-ups. That span is between single sites of a thin, relaxed slab, and isn't the mean's error. In 173 test designs the innermost atoms alone moved the mean by at most about 0.25 eV.", "bulk_HSE06_and_r2SCAN_edges_seconds_on_16_CPUs": 376, "crystals": ["PbWO₄ is indexed in I41/a, with a = 5.452 Å, c = 11.933 Å, as DFT relaxed it. It started from the Crystallography Open Database's entry 9009813, which PET-MAD relaxed first."], "structure_relaxed_by_PET_MAD": {"cell_angstrom": [[2.092, 5.035, 0.0], [-24.23, 10.07, 0.0], [0.0, 0.0, 33.102]], "elements": ["Pb", "Pb", "Pb", "Pb", "O", "O", "O", "O", "O", "O", "O", "O", "O", "O", "O", "O", "W", "W", "W", "W", "O", "O", "O", "O", "O", "O", "O", "O", "W", "W", "W", "W", "O", "O", "O", "O", "O", "O", "O", "O", "O", "O", "O", "O", "Pb", "Pb", "Pb", "Pb", "Pb", "Pb", "Pb", "Pb", "O", "O", "O", "O", "O", "O", "O", "O", "O", "O", "O", "O", "W", "W", "W", "W", "O", "O", "O", "O", "O", "O", "O", "O", "W", "W", "W", "W", "O", "O", "O", "O", "O", "O", "O", "O", "O", "O", "O", "O", "Pb", "Pb", "Pb", "Pb", "K", "K", "K", "K", "K", "K", "K", "K", "K", "K", "K", "K", "K", "K", "K", "K", "K", "K", "K", "K", "K", "K", "K", "K", "K", "K", "K", "K"], "positions_angstrom": [[-4.394, 4.64, 5.634], [-9.405, 9.675, 5.634], [-16.508, 9.675, 5.634], [-21.519, 14.71, 5.634], [0.214, 3.898, 5.5], [-6.89, 3.898, 5.5], [-11.901, 8.933, 5.5], [-19.004, 8.933, 5.5], [-2.516, 3.131, 6.036], [-7.527, 8.166, 6.036], [-14.631, 8.166, 6.036], [-19.642, 13.201, 6.036], [-2.346, 5.927, 6.412], [-9.449, 5.927, 6.412], [-14.46, 10.962, 6.412], [-21.564, 10.962, 6.412], [-0.858, 3.158, 6.676], [-5.869, 8.193, 6.676], [-12.973, 8.193, 6.676], [-17.984, 13.228, 6.676], [-0.282, 1.444, 6.914], [-5.293, 6.478, 6.914], [-12.396, 6.478, 6.914], [-17.408, 11.513, 6.914], [-4.953, 3.486, 7.589], [-9.964, 8.52, 7.589], [-17.068, 8.52, 7.589], [-22.079, 13.555, 7.589], [-2.28, 6.827, 7.921], [-9.384, 6.827, 7.921], [-14.395, 11.862, 7.921], [-21.498, 11.862, 7.921], [-0.746, 4.036, 8.24], [-7.85, 4.036, 8.24], [-12.861, 9.071, 8.24], [-19.964, 9.071, 8.24], [-2.745, 1.899, 8.644], [-7.756, 6.934, 8.644], [-14.86, 6.934, 8.644], [-19.871, 11.968, 8.644], [-3.301, 5.908, 9.067], [-10.404, 5.908, 9.067], [-15.416, 10.943, 9.067], [-22.519, 10.943, 9.067], [1.266, 5.378, 9.182], [-5.837, 5.378, 9.182], [-10.848, 10.413, 9.182], [-17.952, 10.413, 9.182], [-2.191, 3.892, 10.253], [-9.307, 3.912, 10.252], [-14.316, 8.925, 10.228], [-21.421, 8.937, 10.251], [-4.759, 3.284, 10.554], [-9.809, 8.338, 10.605], [-16.893, 8.299, 10.559], [-21.9, 13.352, 10.598], [-0.334, 2.26, 11.037], [-5.338, 7.318, 11.013], [-12.479, 7.31, 11.057], [-17.469, 12.355, 11.025], [-0.21, 5.144, 11.491], [-7.358, 5.194, 11.484], [-12.32, 10.191, 11.434], [-19.435, 10.188, 11.49], [-5.79, 2.394, 11.686], [-10.844, 7.459, 11.74], [-17.922, 7.423, 11.699], [-22.931, 12.464, 11.729], [-3.118, 5.755, 12.068], [-10.244, 5.79, 12.1], [-15.282, 10.766, 12.058], [-22.334, 10.794, 12.094], [-2.828, 2.688, 12.807], [-7.822, 7.795, 12.809], [-14.985, 7.715, 12.787], [-19.95, 12.751, 12.828], [-2.259, 1.0, 13.028], [-7.292, 6.092, 13.016], [-14.391, 6.03, 12.984], [-19.378, 11.064, 13.034], [1.339, 3.302, 13.28], [-5.747, 3.311, 13.227], [-10.801, 8.359, 13.294], [-17.861, 8.333, 13.243], [-0.626, 1.095, 13.76], [-5.656, 6.138, 13.739], [-12.78, 6.137, 13.767], [-17.736, 11.154, 13.746], [-1.195, 5.262, 14.279], [-8.326, 5.352, 14.282], [-13.351, 10.241, 14.152], [-20.386, 10.277, 14.293], [-3.785, 4.545, 13.971], [-10.912, 4.579, 13.994], [-15.864, 9.569, 13.95], [-23.013, 9.559, 13.989], [-7.262, 3.158, 15.315], [-1.691, 6.371, 16.783], [-0.15, 3.08, 15.446], [-12.419, 8.172, 15.403], [-8.631, 6.615, 16.802], [-20.942, 11.266, 16.836], [-17.213, 13.125, 15.371], [-5.045, 7.189, 19.923], [-2.341, 3.58, 20.292], [-0.008, -0.242, 19.645], [-11.86, 9.353, 20.079], [-9.712, 5.498, 20.561], [-18.186, 12.197, 20.02], [-16.019, 8.258, 18.976], [-6.255, 4.833, 23.854], [-1.598, 6.271, 23.854], [0.966, 2.675, 23.854], [-13.477, 6.991, 23.854], [-8.82, 8.429, 23.854], [-20.698, 9.148, 23.854], [-16.041, 10.587, 23.854], [-5.209, 7.35, 27.602], [-2.644, 3.754, 27.602], [-0.08, 0.158, 27.602], [-12.431, 9.508, 27.602], [-9.866, 5.912, 27.602], [-19.652, 11.666, 27.602], [-17.088, 8.07, 27.602]]}, "structure_relaxed_by_DFT": {"cell_angstrom": [[2.092, 5.035, 0.0], [-24.23, 10.07, 0.0], [0.0, 0.0, 33.102]], "elements": ["Pb", "Pb", "Pb", "Pb", "O", "O", "O", "O", "O", "O", "O", "O", "O", "O", "O", "O", "W", "W", "W", "W", "O", "O", "O", "O", "O", "O", "O", "O", "W", "W", "W", "W", "O", "O", "O", "O", "O", "O", "O", "O", "O", "O", "O", "O", "Pb", "Pb", "Pb", "Pb", "Pb", "Pb", "Pb", "Pb", "O", "O", "O", "O", "O", "O", "O", "O", "O", "O", "O", "O", "W", "W", "W", "W", "O", "O", "O", "O", "O", "O", "O", "O", "W", "W", "W", "W", "O", "O", "O", "O", "O", "O", "O", "O", "O", "O", "O", "O", "Pb", "Pb", "Pb", "Pb", "K", "K", "K", "K", "K", "K", "K", "K", "K", "K", "K", "K", "K", "K", "K", "K", "K", "K", "K", "K", "K", "K", "K", "K", "K", "K", "K", "K"], "positions_angstrom": [[-4.394, 4.64, 5.634], [-9.405, 9.675, 5.634], [-16.508, 9.675, 5.634], [-21.519, 14.71, 5.634], [0.214, 3.898, 5.5], [-6.89, 3.898, 5.5], [-11.901, 8.933, 5.5], [-19.004, 8.933, 5.5], [-2.516, 3.131, 6.036], [-7.527, 8.166, 6.036], [-14.631, 8.166, 6.036], [-19.642, 13.201, 6.036], [-2.346, 5.927, 6.412], [-9.449, 5.927, 6.412], [-14.46, 10.962, 6.412], [-21.564, 10.962, 6.412], [-0.858, 3.158, 6.676], [-5.869, 8.193, 6.676], [-12.973, 8.193, 6.676], [-17.984, 13.228, 6.676], [-0.282, 1.444, 6.914], [-5.293, 6.478, 6.914], [-12.396, 6.478, 6.914], [-17.408, 11.513, 6.914], [-4.953, 3.486, 7.589], [-9.964, 8.52, 7.589], [-17.068, 8.52, 7.589], [-22.079, 13.555, 7.589], [-2.28, 6.827, 7.921], [-9.384, 6.827, 7.921], [-14.395, 11.862, 7.921], [-21.498, 11.862, 7.921], [-0.746, 4.036, 8.24], [-7.85, 4.036, 8.24], [-12.861, 9.071, 8.24], [-19.964, 9.071, 8.24], [-2.745, 1.899, 8.644], [-7.756, 6.934, 8.644], [-14.86, 6.934, 8.644], [-19.871, 11.968, 8.644], [-3.301, 5.908, 9.067], [-10.404, 5.908, 9.067], [-15.416, 10.943, 9.067], [-22.519, 10.943, 9.067], [1.266, 5.378, 9.182], [-5.837, 5.378, 9.182], [-10.848, 10.413, 9.182], [-17.952, 10.413, 9.182], [-2.202, 3.875, 10.408], [-9.313, 3.891, 10.412], [-14.328, 8.899, 10.381], [-21.441, 8.924, 10.404], [-4.757, 3.402, 10.48], [-9.788, 8.453, 10.507], [-16.884, 8.362, 10.475], [-21.891, 13.457, 10.492], [-0.291, 2.138, 10.97], [-5.294, 7.178, 10.96], [-12.42, 7.195, 10.954], [-17.443, 12.251, 10.932], [-0.139, 4.998, 11.436], [-7.274, 5.029, 11.439], [-12.286, 10.078, 11.382], [-19.365, 10.061, 11.395], [-5.724, 2.372, 11.585], [-10.767, 7.429, 11.604], [-17.888, 7.405, 11.602], [-22.862, 12.444, 11.607], [-2.856, 5.824, 11.85], [-9.991, 5.846, 11.858], [-15.122, 10.805, 11.915], [-22.099, 10.857, 11.866], [-2.799, 2.621, 12.698], [-7.826, 7.698, 12.697], [-15.01, 7.643, 12.692], [-19.923, 12.662, 12.718], [-2.31, 0.904, 12.963], [-7.362, 5.974, 12.963], [-14.475, 5.935, 12.938], [-19.372, 10.965, 12.943], [1.371, 3.163, 13.215], [-5.735, 3.155, 13.191], [-10.801, 8.203, 13.216], [-17.878, 8.253, 13.175], [-0.726, 0.967, 13.756], [-5.788, 6.016, 13.775], [-12.912, 6.02, 13.768], [-17.74, 11.082, 13.648], [-1.256, 5.158, 14.191], [-8.412, 5.206, 14.191], [-13.441, 10.117, 14.079], [-20.352, 10.165, 14.2], [-3.809, 4.354, 14.083], [-10.962, 4.39, 14.086], [-15.886, 9.455, 14.036], [-23.032, 9.363, 14.109], [-7.264, 3.048, 15.242], [-1.715, 6.231, 16.602], [-0.152, 2.989, 15.293], [-12.399, 8.078, 15.322], [-8.772, 6.359, 16.57], [-20.959, 11.152, 16.601], [-17.184, 12.997, 15.324], [-5.088, 7.087, 19.793], [-2.421, 3.506, 20.028], [0.103, -0.252, 19.484], [-11.855, 9.566, 19.627], [-9.738, 5.622, 20.305], [-18.612, 11.861, 20.0], [-16.276, 8.298, 18.697], [-6.165, 4.812, 23.586], [-1.508, 6.25, 23.586], [1.057, 2.654, 23.586], [-13.386, 6.97, 23.586], [-8.729, 8.408, 23.586], [-20.608, 9.128, 23.586], [-15.951, 10.566, 23.586], [-5.118, 7.33, 27.335], [-2.554, 3.733, 27.335], [0.011, 0.137, 27.335], [-12.34, 9.487, 27.335], [-9.775, 5.891, 27.335], [-19.562, 11.645, 27.335], [-16.997, 8.049, 27.335]]}, "work_of_adhesion_is_capped": "The calculated work to part is larger than the metal's own work of cohesion, so the work of adhesion is the latter. The work to part is the interface's, and a margin of under about 0.1 J/m² doesn't settle which would break first.", "notes_on_the_results": {"warnings": ["The first layer's atoms have moved sideways against one another by 1.8 Å in rms, so that layer has turned or rearranged under the rest of the film, and the results are for that structure. In PET-MAD this placing takes 0.72 J/m² to part, against a median of 0.68 for all 16.", "By PET-MAD's energies of known phases, these two would react, by 0.55 eV an atom. This is their contact before any new phase has grown."]}, "run_times": ["search of a film's placings with PET-MAD (124 atoms): 129 s on 16 vCPUs (Intel Xeon).", "r²SCAN+rVV10 relaxation of a slab, 5 runs (28 to 124 atoms): 34 to 1,338 s each on 16 vCPUs (Intel Xeon).", "r²SCAN+rVV10 levels of a slab (124 atoms): 105 s on 16 vCPUs (Intel Xeon)."]}